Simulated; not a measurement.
{"formula": "CsMgP", "space_group": "P4/nmm", "property": "effective masses", "method": {"name": "r²SCAN+rVV10 without spin–orbit coupling or phonons, as the bare bands' conductivity masses, averaged over each edge's carriers at 300 K", "program": "The DFT code and BoltzTraP2 26.3.1", "known_error": "In our tests against HSE06 with spin–orbit coupling, r²SCAN's mean masses were 8% off for the electrons of 12 semiconductors and 13% off for the holes of nine, which were mostly too light."}, "notes": ["A carrier's mass is the harmonic mean over directions.", "The distance to the next band is the least at one k-point, among the states within 0.1 eV of the edge.", "Spin–orbit coupling splits a degenerate valence top, and can make the holes' density-of-states mass lighter.", "The remaining notes are on the crystal's structure and ground state.", "The gap in r²SCAN+rVV10 is typically 20 to 30% too narrow, by our tests."], "caution": "The crystal's structure or ground state is in some doubt; see the notes after the results.", "values": {"electron_mass_mₑ": 0.49, "electron_masses_by_direction_mₑ": {"in the ab plane": 0.37, "along c": 1.4}, "electron_density_of_states_mass_mₑ": 0.56, "effective_density_of_conduction_states_at_300_K_per_cm3": 1e+19, "conduction_bottom_at": "Γ", "distance_to_the_next_conduction_band_eV": 0.63, "hole_mass_mₑ": 1.0, "hole_masses_by_direction_mₑ": {"in the ab plane": 0.72, "along c": 10}, "hole_density_of_states_mass_mₑ": 3.0, "effective_density_of_valence_states_at_300_K_per_cm3": 1.3e+20, "valence_top_at": "Z", "distance_to_the_next_valence_band_eV": 0.0}, "structure": {"origin_choice": 2, "cell": {"a": 4.502, "c": 8.407}, "sites": [["Cs", "2c", 0.25, 0.25, 0.3592], ["Mg", "2a", 0.75, 0.25, 0], ["P", "2c", 0.25, 0.25, 0.8369]], "relaxed_in": "r²SCAN+rVV10", "starting_structure": "a calculated one, made by putting other elements into a structure from the Materials Project or the Crystallography Open Database and relaxing it with the learned potential PET-OMat"}, "ground_state": {"method": "r²SCAN+rVV10", "program": "dft", "energy_above_hull_meV_per_atom": 0, "magnetic_order": "none"}, "notes_on_the_results": {"notes": ["Two bands meet at the valence top, to within 5 meV.", "The remaining notes are on the crystal's structure and ground state.", "The crystal's strongest bonds, judged by their lengths, formed layers before its relaxation, and now form a three-dimensional network."]}, "run_times": {"this_property": ["r²SCAN+rVV10 single point with band energies, 2 runs (6 atoms, 75 k-points): 7 s (bands at 1 k-point) and 10 s (bands at 40 k-points) on 4 vCPUs.", "r²SCAN+rVV10 single point with band energies, 5 runs (6 atoms, 75 k-points): from 3 s (bands at 160 k-points) to 4 s (bands at 320 k-points) on 16 vCPUs (AMD EPYC), summing to 19 s.", "BoltzTraP2, band interpolation and Boltzmann transport (6 atoms, 4 bands, 671 irreducible k-points): 21 s on 4 vCPUs (AMD EPYC).", "Together these used 7.6 vCPU-minutes."]}}